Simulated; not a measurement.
{"formula": "TaNbInC", "space_group": "P-3m1", "property": "optical response and colour of a metal", "method": {"name": "r²SCAN", "program": "dft", "known_error": "In our tests on 21 metals, its reflectance near 633 nm missed the measured one by 4 percentage points in the median, but by 19 to 28 in copper, TiN and AuAl₂, and in an earlier test by 38 in VN."}, "notes": ["The spectrum is that of independent particles, without local fields or spin–orbit coupling. The free electrons' damping isn't calculated, but taken as 0.1 eV. The transitions between bands are smeared by 0.1 eV, and their lifetimes, which would smooth peaks and dips, are left out.", "A reflectance is a flat surface's at normal incidence, and the colour is that of its mirror reflection in daylight. They and ε are means over polarisations. The film is free-standing and has that mean ε, and the sunlight is AM1.5G. The sphere is far smaller than the wavelength, and a value for a range is a mean over photon energy.", "The lowest plasmon is taken as the first energy at which ε₁ rises through zero with an ε₂ under 2, or under 5 if that zero is sharp. The strongest peak of energy loss can lie far higher. Over 8 eV ε₁ often grazes zero, so the plasmon can be many eV wide, and another zero could have counted. Its energy hasn't been tested against measurement."], "values": {"unscreened_plasma_energy_of_free_electrons_eV": 4.32, "least_unscreened_plasma_energy_over_polarisations_eV": 3.03, "polarisation_of_plasmon_and_onset": "across c", "lowest_plasmon_eV": 17.76, "interband_onset_eV": null, "reflectance_percent": {"450 nm": 49, "550 nm": 47, "633 nm": 45, "650 nm": 45}, "permittivity_at_633_nm": {"ε1": 9.0, "ε2": 16}, "interband_ε2": {"0.5 eV": 22, "0.75 eV": 25, "1 eV": 34, "1.25 eV": 25, "1.5 eV": 15, "2 eV": 16, "3 eV": 20, "5 eV": 12}, "colour_CIELAB": {"L*": 74, "a*": 0, "b*": -3, "C*": 3}, "sunlight_absorbed_by_an_opaque_piece_percent": 47, "daylight_through_a_10_nm_film_percent": 25, "width_of_hyperbolic_range_eV": 0.0, "absorption_of_a_small_sphere_in_water_um2_per_um3": {"400 to 700 nm": 11, "700 to 1350 nm": 6.1}, "mean_interband_ε2_from_800_to_2500_nm": 26}, "structure": {"cell": {"a": 3.164, "c": 14.45}, "sites": [["Ta", "2d", "1/3", "2/3", 0.0828], ["Nb", "2d", "1/3", "2/3", 0.4168], ["In", "2d", "1/3", "2/3", 0.7501], ["C", "1a", 0, 0, 0], ["C", "1b", 0, 0, 0.5]], "relaxed_in": "r²SCAN", "starting_structure": "a calculated one from the Open Quantum Materials Database"}, "ground_state": {"method": "r²SCAN", "program": "dft", "energy_above_hull_meV_per_atom": 30, "magnetic_order": "none"}, "notes_on_the_results": {"notes": ["The free electrons' plasma energy is 4.32 eV (4.8 across c and 3.0 along c). The plasmon is given for light polarised across c, where the crystal conducts best. That polarisation's ε₁ first rises through zero at 1.59 eV, but with an ε₂ of 15 that is too damped to count as a plasmon. The lowest zero that is sharp, or has little loss, is the plasmon at 17.76 eV.", "Up to 8 eV, the mean ε₂ of the transitions between bands has local peaks of 34 at 1.0 eV, 20 at 2.9 eV and 14 at 5.3 eV. For light polarised across c, the ε₂ of the transitions between bands is already over 1 at 0.3 eV, the lowest energy that is looked at, so no onset is given. A clear window, in which it stays under 1 just above the plasmon, is looked for only where the plasmon lies under 5 eV.", "At 633 nm, depending on the polarisation, it reflects 44% across c and 48% along c, a contrast of 4 points.", "The absorption of a small sphere of it in water has no strong, clear peak between 0.5 and 5 eV, but rises to 33 μm² per μm³ by 5 eV. The sphere's plasmon needs ε₁ near −3.5 and a small ε₂.", "From 0.52 eV to 1.58 eV, ε₁ is negative for one polarisation and positive for another, and that is the widest of several such stretches. But to count as hyperbolic it has to be larger in size than ε₂ in both, and no such range is 0.05 eV wide. Within that stretch it comes nearest at 0.63 eV, where ε is −27 + 34i across c and 14 + 19i along c."]}, "run_times": {"this_property": ["r²SCAN single point with independent-particle optics (8 atoms, 576 k-points, 103 bands, k·p interpolation between the k-points): 90 s on 4 vCPUs (Intel Xeon)."]}}